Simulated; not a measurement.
{"formula": "Mg2AgAu5", "space_group": "Pbam", "property": "optical response and colour of a metal", "method": {"name": "r²SCAN", "program": "dft", "known_error": "In our tests on 21 metals, its reflectance near 633 nm missed the measured one by 4 percentage points in the median, but by 19 to 28 in copper, TiN and AuAl₂, and in an earlier test by 38 in VN."}, "notes": ["The spectrum is that of independent particles, without local fields or spin–orbit coupling. The free electrons' damping isn't calculated, but taken as 0.1 eV. The transitions between bands are smeared by 0.1 eV, and their lifetimes, which would smooth peaks and dips, are left out.", "A reflectance is a flat surface's at normal incidence, and the colour is that of its mirror reflection in daylight. They and ε are means over polarisations. The film is free-standing and has that mean ε, and the sunlight is AM1.5G. The sphere is far smaller than the wavelength, and a value for a range is a mean over photon energy.", "r²SCAN puts the filled d bands of Au too high, so any transitions from them begin too low, in a true metal by some tenths of an eV.", "The lowest plasmon is taken as the first energy at which ε₁ rises through zero with an ε₂ under 2, or under 5 if that zero is sharp."], "structure": {"cell": {"a": 5.767, "b": 11.565, "c": 4.152}, "sites": [["Mg", "4g", 0.2379, 0.3709, 0], ["Ag", "2b", 0, 0, 0.5], ["Au", "2d", 0, 0.5, 0.5], ["Au", "4g", 0.2388, 0.1208, 0], ["Au", "4h", 0.0084, 0.7507, 0.5]], "relaxed_in": "r²SCAN", "starting_structure": "a calculated one from the Alexandria database"}, "values": {"unscreened_plasma_energy_of_free_electrons_eV": 7.36, "least_unscreened_plasma_energy_over_polarisations_eV": 7.26, "polarisation_of_plasmon_and_onset": "none, as they are those of the mean ε", "lowest_plasmon_eV": null, "interband_onset_eV": null, "reflectance_percent": {"450 nm": 57, "550 nm": 67, "633 nm": 78, "650 nm": 80}, "permittivity_at_633_nm": {"ε1": -13, "ε2": 7.1}, "interband_ε2": {"0.5 eV": 79, "0.75 eV": 29, "1 eV": 16, "1.25 eV": 7.7, "1.5 eV": 5.1, "2 eV": 6.6, "3 eV": 7.3, "5 eV": 4.0}, "plasmonic_quality_−ε1/ε2_at_633_nm": 1.8, "colour_CIELAB": {"L*": 86, "a*": 3, "b*": 9, "C*": 10}, "sunlight_absorbed_by_an_opaque_piece_percent": 19, "daylight_through_a_10_nm_film_percent": 40, "width_of_hyperbolic_range_eV": 0.0, "absorption_of_a_small_sphere_in_water_um2_per_um3": {"400 to 700 nm": 26, "700 to 1350 nm": 1.4}, "mean_interband_ε2_from_800_to_2500_nm": 21}, "ground_state": {"method": "r²SCAN", "program": "dft", "energy_above_hull_meV_per_atom": 16, "magnetic_order": "none"}, "notes_on_the_results": {"notes": ["The free electrons' plasma energy is 7.36 eV (7.3 along a, 7.3 along b and 7.5 along c). The mean ε₁ first rises through zero at 7.28 eV, but with an ε₂ of 2.9 that is too damped to count as a plasmon. With such a loss a zero counts only if its width is under a fifth of its energy, and this one's width is more than that energy. The mean ε has no plasmon up to 21 eV.", "Up to 8 eV, the mean ε₂ of the transitions between bands has a local peak of 7.9 at 2.4 eV. It is already over 1 at 0.3 eV, the lowest energy that is looked at, so no onset is given.", "The absorption of a small sphere of it in water has no strong, clear peak between 0.5 and 5 eV, but rises to 99 μm² per μm³ by 5 eV. The sphere's plasmon needs ε₁ near −3.5 and a small ε₂.", "From 7.19 eV to 7.37 eV, ε₁ is negative for one polarisation and positive for another. But to count as hyperbolic it has to be larger in size than ε₂ in both, and no such range is 0.05 eV wide. Within that stretch it comes nearest at 7.28 eV, where ε is 0.01 + 2.9i along a, 0.05 + 2.9i along b and −0.06 + 2.8i along c."]}, "run_times": {"this_property": ["r²SCAN single point with independent-particle optics (16 atoms, 216 k-points, 218 bands, k·p interpolation between the k-points): 5.0 min on 4 vCPUs (AMD EPYC)."]}}